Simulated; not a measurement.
{"reaction": "AsH2(NHMe) → AsH3 + HN=CH2", "what": "β-Hydride elimination from NHMe in (methylamino)arsine, in the gas", "ligands": {"NHMe": "methylamido"}, "about": "Each species is calculated as one uncharged molecule in vacuum, in its lowest form found, whatever its form in a real solid, liquid or vapour. Molecules are chosen to fill series, and some have never been made.", "series": ["β-Hydride elimination from NHMe in MH2(NHMe), in the gas", "β-Hydride elimination from X in AsH2X, in the gas"], "method": {"program": "The DFT code, in Gaussian basis sets, with all electrons and scalar relativity (X2C).", "structures": "Shapes, conformers and spins were searched with the learned potential OrbMol-v2. The lowest few of each spin were then relaxed in PBE0-D3(BJ), which also gave the harmonic vibrations. That used x2c-TZVPPall on C and H, and the energies' basis on other atoms.", "energies": "Single points on those structures, each with a search for lower electronic states, in x2c-TZVPPall (quadruple zeta from K on) with added diffuse functions, and with no counterpoise correction. Open shells are unrestricted, and so is a singlet where that lowers it. Each species has the spin that is lowest in ωB97M-V, which is the main method. ωB97M(2) is a double hybrid.", "CCSD(T)": "On restricted Hartree–Fock orbitals, in x2c-TZVPPall, plus MP2's change on going to x2c-QZVPPall with added diffuse functions. Hf to Hg instead have cc-pwCVTZ-PP and cc-pwCVQZ-PP, with core potentials. The valence is correlated, with any shells just under it, and the rest is frozen. It isn't extrapolated to a complete basis.", "thermal_terms": "An ideal gas at 1 bar, of rigid rotors with PBE0-D3(BJ)'s unscaled harmonic vibrations. The entropy of modes under about 100 cm⁻¹ is damped by Grimme's formula. Only one conformer counts, so entropies and free energies of floppy molecules are rough. All the methods share these terms, and the spin–orbit shift.", "charges_and_bond_orders": "Intrinsic charges and spin populations come from the DFT code's own form of intrinsic atomic orbitals, and bond orders are Wiberg–Mayer indices in similar orbitals.", "spin_orbit_coupling": "Only degenerate radicals' first-order lowering is counted, from their PBE0 orbitals, or for a free atom from the DFT code's built-in PBE atom."}, "check_against_measurements": "This kind of step is unchecked, as the check had no such case. On 16 measured enthalpies of reductive elimination (of H2, CH4, SiH4 or a halogen, mostly from groups 13 and 14), ωB97M-V is off by a mean of 11 kJ/mol (3.7%), and passes the marks that were set beforehand.", "check_of_the_search": "Of 139 random reactions that were searched again, with 2.5 times the effort and other random starts, 0 of 263 species and 2 of 32 saddles came out over 4 kJ/mol lower. The largest fall in a barrier was 41 kJ/mol (13%). The reaction enthalpies moved by a mean of 0.1 kJ/mol (0.04%). That leaves out 1 whose repeat hadn't ended.", "products_less_reactants": {"enthalpy_at_298_K_kJ_per_mol": {"ωB97M-V": 73.1, "PBE0-D3(BJ)": 85.1, "r²SCAN-D4": 76.9, "ωB97M(2)": 74.9, "CCSD(T)": 67.5}, "agreement": "The 5 values agree on its sign. They span 18 kJ/mol, or 24% of ωB97M-V's.", "its_parts_kJ_per_mol": {"ωB97M-V electronic energy": 89.9, "spin–orbit shift": 0.0, "PBE0-D3(BJ) zero-point energy": -21.6, "heating to 298 K": 4.9}, "PBE0-D3(BJ)_entropy_at_298_K_J_per_mol_K": 146, "ωB97M-V_Gibbs_energy_at_1_bar_kJ_per_mol": {"298 K": 30, "500 K": 0, "700 K": -28}, "D3(BJ)_dispersion's_part_of_PBE0's_value_kJ_per_mol": 7.0}, "barrier": {"path": "One step, in the reactant's spin, in which a hydrogen moves from the ligand's β carbon to the centre, through a four-membered ring. No other mechanism was searched, and one may be faster.", "search": "It's the lowest found in 48 tries with the learned potential OrbMol-v2, refined in PBE0-D3(BJ). It was followed downhill to both sides in PBE0-D3(BJ) too.", "check_against_measurements": "This reaction counts as unchecked, as the check had too few cases like it. A check on 9 measured activation energies (of β-hydride elimination from alkyls of B, Al and Ga, and of the decay of SiH4, Si2H6 and GeH4) missed its marks, as only 5 gave a saddle in PBE0. With ωB97M-V added for such saddles, 9 of the same cases give one, and ωB97M-V is off by a mean of 10 kJ/mol (6.3%), and most on Si2H6, whose saddle lies under its products. Its changes between like molecules are 83% off, and too few are clear for a verdict.", "from_the_separate_reactants_to_the_saddle_without_tunnelling": {"enthalpy_at_298_K_kJ_per_mol": {"ωB97M-V": 279.7, "PBE0-D3(BJ)": 258.7, "r²SCAN-D4": 242.0, "ωB97M(2)": 279.4, "CCSD(T)": 261.7}, "agreement": "The 5 values agree on its sign. They span 38 kJ/mol, or 13% of ωB97M-V's.", "its_parts_kJ_per_mol": {"ωB97M-V electronic energy": 297.8, "spin–orbit shift": 0.0, "PBE0-D3(BJ) zero-point energy": -17.1, "heating to 298 K": -1.0}, "PBE0-D3(BJ)_entropy_at_298_K_J_per_mol_K": -6, "ωB97M-V_Gibbs_energy_at_1_bar_kJ_per_mol": {"298 K": 281, "500 K": 283, "700 K": 284}, "D3(BJ)_dispersion's_part_of_PBE0's_value_kJ_per_mol": 0.0}, "saddle_in_PBE0-D3(BJ)": {"imaginary_wavenumber_cm⁻¹": 1090, "breaking": [{"bond": "C–H", "length_Å": 1.331, "order": 0.5}, {"bond": "As–N", "length_Å": 2.474, "order": 0.59}], "forming": [{"bond": "As–H", "length_Å": 1.829, "order": 0.47}], "moving_hydrogen's_intrinsic_charge_e": 0.1, "centre's_intrinsic_charge_e": 0.19, "atoms_Å": "As 0.000 0.000 0.000; H -0.172 -0.216 1.484; H 0.930 -1.268 -0.074; C -1.111 2.254 0.836; N -2.028 1.319 0.518; H -0.997 3.147 0.213; H 0.085 1.735 0.571; H -0.977 2.425 1.905; H -2.313 1.427 -0.454"}}, "rates": {"method": "Transition-state theory for this one path, with no tunnelling or recrossing. It's capped where the step or its reverse would outrun the collisions of hard spheres 5 Å across. It's the forward rate alone, in the high-pressure limit, so a small molecule at a reactor's pressure can be far slower, and a surface far faster. The rates aren't checked against measurements, and an error of 10 kJ/mol changes one 8-fold at 300 °C. The methods share their entropies, whose error can be tenfold too, and isn't in the spread.", "200 °C": {"log10_of_the_rate_per_s": {"ωB97M-V": -18.2, "PBE0-D3(BJ)": -15.9, "r²SCAN-D4": -14.0, "ωB97M(2)": -18.2, "CCSD(T)": -16.2}, "spread_across_methods_in_powers_of_ten": 4.2, "in_ωB97M-V": {"set_by": "the saddle", "ΔH_kJ_per_mol": 279, "log10_of_the_prefactor_of_exp(−ΔH/RT)_per_s": 12.7}}, "300 °C": {"log10_of_the_rate_per_s": {"ωB97M-V": -12.7, "PBE0-D3(BJ)": -10.8, "r²SCAN-D4": -9.3, "ωB97M(2)": -12.7, "CCSD(T)": -11.1}, "spread_across_methods_in_powers_of_ten": 3.4, "in_ωB97M-V": {"set_by": "the saddle", "ΔH_kJ_per_mol": 279, "log10_of_the_prefactor_of_exp(−ΔH/RT)_per_s": 12.7}}, "400 °C": {"log10_of_the_rate_per_s": {"ωB97M-V": -8.9, "PBE0-D3(BJ)": -7.2, "r²SCAN-D4": -5.9, "ωB97M(2)": -8.8, "CCSD(T)": -7.5}, "spread_across_methods_in_powers_of_ten": 2.9, "in_ωB97M-V": {"set_by": "the saddle", "ΔH_kJ_per_mol": 279, "log10_of_the_prefactor_of_exp(−ΔH/RT)_per_s": 12.8}}}, "species": [{"species": "AsH2(NHMe)", "name": "(methylamino)arsine", "formula": "CH6AsN", "spin": "singlet", "starts_relaxed": {"by the learned potential": 24, "by DFT, until clearly higher": 1}, "in_PBE0-D3(BJ)": {"bonds_to_the_centre": [{"ligand": "H", "count": 1, "distances_Å": {"As–H": 1.522}, "bond_order": 0.97, "relaxed_force_constant_N_per_m": 276, "ligand's_intrinsic_charge_e": -0.04}, {"ligand": "H", "count": 1, "distances_Å": {"As–H": 1.539}, "bond_order": 0.94, "relaxed_force_constant_N_per_m": 251, "ligand's_intrinsic_charge_e": -0.07}, {"ligand": "NHMe", "count": 1, "distances_Å": {"As–N": 1.844}, "bond_order": 0.95, "relaxed_force_constant_N_per_m": 294, "ligand's_intrinsic_charge_e": -0.26}], "angles_degrees": {"H–As–H": [91], "H–As–N": [95, 99]}, "centre's_charge_e": {"intrinsic": 0.37, "Bader": 1.05}, "dipole_moment_D": 1.07, "highest_filled_level_eV": -6.92, "orbital_gap_eV": 6.52, "zero_point_energy_kJ_per_mol": 184.1, "entropy_at_298_K_J_per_mol_K": 304, "strongest_harmonic_infrared_bands_[cm⁻¹,km/mol]": [[531, 85], [1152, 38], [2084, 168], [2177, 112], [2985, 67]], "atoms_Å": "As 0.000 0.000 0.000; H 0.362 0.121 1.473; H 1.448 0.329 -0.404; C 0.080 2.829 0.231; N -0.738 1.686 -0.115; H -0.498 3.750 0.115; H 0.999 2.919 -0.365; H 0.375 2.755 1.280; H -1.183 1.797 -1.015"}}, {"species": "AsH3", "name": "arsine", "formula": "H3As", "spin": "singlet", "starts_relaxed": {"by the learned potential": 16, "by DFT, until clearly higher": 3}, "in_PBE0-D3(BJ)": {"bonds_to_the_centre": [{"ligand": "H", "count": 3, "distances_Å": {"As–H": 1.518}, "bond_order": 1.0, "relaxed_force_constant_N_per_m": 284, "ligand's_intrinsic_charge_e": -0.01}], "angles_degrees": {"H–As–H": [92]}, "centre's_charge_e": {"intrinsic": 0.03, "Bader": 0.8}, "dipole_moment_D": 0.23, "highest_filled_level_eV": -7.91, "orbital_gap_eV": 7.56, "zero_point_energy_kJ_per_mol": 57.3, "entropy_at_298_K_J_per_mol_K": 223, "strongest_harmonic_infrared_bands_[cm⁻¹,km/mol]": [[924, 24], [1016, 21], [2198, 75], [2213, 201]], "atoms_Å": "As 0.000 0.000 0.000; H -1.062 0.108 -1.080; H -0.704 1.030 0.864; H 0.853 1.067 -0.663"}}, {"species": "HN=CH2", "name": "methanimine", "formula": "CH3N", "smiles": "C=N", "spin": "singlet"}], "run_times": ["search over shapes, conformers and spins, with the learned potential OrbMol-v2, 3 runs (4 to 9 atoms): 14 to 60 s each on 4 vCPUs (AMD EPYC).", "PBE0-D3(BJ) relaxations and vibrations, in the DFT code, 3 runs (4 to 9 atoms): 24 to 95 s each on 4 vCPUs (AMD EPYC).", "single points in four functionals, with PBE0's charges and bond orders, in the DFT code, 4 runs (4 to 9 atoms): 10 to 72 s each on 4 vCPUs (AMD EPYC).", "CCSD(T) in a triple-zeta basis, and MP2 in a quadruple-zeta one, in the DFT code, 2 runs (9 atoms): 26 to 30 s each on 8 vCPUs (AMD EPYC).", "CCSD(T) in a triple-zeta basis, and MP2 in a quadruple-zeta one, in the DFT code, 2 runs (4 to 5 atoms): 5 to 10 s each on 4 vCPUs (AMD EPYC).", "search for the saddle point, with the learned potential OrbMol-v2 (9 atoms): 196 s on 4 vCPUs (AMD EPYC).", "PBE0-D3(BJ) saddle search and vibrations, in the DFT code (9 atoms): 142 s on 4 vCPUs (AMD EPYC)."]}